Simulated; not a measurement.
{"formula": "La2Pt3Ga6", "space_group": "P-62m", "property": "Bader charges", "method": {"name": "r²SCAN, with Bader's analysis of the density", "program": "our DFT code", "known_error": "In our tests on over 100 crystals, our DFT code's and VASP's mean charges of an element differed by 0.01 e in the median, and by about 0.3 e at most, in perchlorates, where our DFT code's match a calculation with all the electrons."}, "notes": ["Sites are numbered by element in the order of the structure's list, and are given only where an element's atoms differ by 0.05 e or more.", "A Bader charge is not an oxidation state: in a salt it's usually smaller, and in an alloy it also counts how the atoms share the space.", "Our own script averages the atoms' charges, and gives any maximum of the density on a bond between two like atoms of a non-metal or metalloid to those atoms.", "Electrons between the atoms, as in an electride, count as an atom's unless the density has a maximum there.", "The values leave out spin–orbit coupling."], "values": {"mean_charges_e": {"La": 1.65, "Pt": -1.49, "Ga": 0.2}, "charges_of_unlike_sites_e": {"Ga1": 0.1, "Ga2": 0.3}, "mean_basin_volumes_Å3": {"La": 21.5, "Pt": 25.7, "Ga": 16.8}}, "structure": {"cell": {"a": 7.699, "c": 4.297}, "sites": [["La", "2c", "1/3", "2/3", 0], ["Pt", "3g", 0.3657, 0, 0.5], ["Ga", "3f", 0.1914, 0, 0], ["Ga", "3g", 0.6947, 0, 0.5]], "relaxed_in": "r²SCAN", "starting_structure": "a calculated one from the Alexandria database"}, "ground_state": {"method": "r²SCAN", "program": "our DFT code", "energy_above_hull_meV_per_atom": 78, "magnetic_order": "none"}, "run_times": {"this_property": ["Our DFT code, r²SCAN single point with Bader charges (11 atoms, 588 k-points): 54 s on 4 vCPUs (AMD EPYC)."]}}